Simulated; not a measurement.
{"fragment": "cyclo[CCHCHCHCH]", "formula": "C5H4", "face": "Mo(111)", "about": "Part of a network of reactions for the thermal atomic layer deposition of Mo on itself. The slab was cut from the crystal at rev-vdW-DF2's lattice (a = 3.149 Å), and is 9.7 Å thick, with its lowest 50% of atoms held. In rev-vdW-DF2 its surface energy is 8% above that of the lowest face that was tried, (110). In rev-vdW-DF2's tests of this slab with Cl, CO and an adatom, a finer k-mesh than the energies' moved an energy of adsorption by up to 0.03 eV (1.5%), a wider cell (where the site was the same) by 0.010 eV (0.6%), and more held layers by 0.06 eV (3.7%), where the percentages are of those energies' mean size.", "method": "Plane-wave PAW DFT. rev-vdW-DF2 made the structures and vibrations, from starts that learned potentials proposed, and r²SCAN+rVV10, optB88-vdW and RPBE are single points on those structures. optB88-vdW is close kin to rev-vdW-DF2, so their agreement shows little, and RPBE has no dispersion, so it binds large fragments too weakly. A star marks what is adsorbed. Each fragment is alone in its cell on a clean face, where a film that grows is crowded and rough. Energies are electronic, with no zero-point energy unless they say so. The slab is Mo84, with its lowest 42 atoms held, in a cell of 1.20 nm² by 25 Å, with a dipole correction. Its k-mesh is 2×2 shifted for structures and 3×3 shifted for energies, which are extrapolated from a Gaussian smearing of 0.2 eV. Each energy had a search for lower electronic states. rev-vdW-DF2's also tested for a magnet, and the other methods have spin only where it found one. Free molecules and solids were relaxed in rev-vdW-DF2 too, in cells and meshes of their own, and each method has one cutoff for them and the slab. Atoms count as bonded within 1.22 times the sum of their covalent radii plus 0.1 Å, and hollows of different stacking aren't told apart. Wavenumbers are with the slab held still, so by the reduced mass the stretch of a bond to one of its atoms is too low, by up to about half where that atom is much the lighter.", "search": "The learned potential PET-MAD relaxed 112 starts, which were made by docking it at random sites. It then tried 96 changes to the lowest. Another learned potential relaxed 144 more starts. DFT relaxed 5 of the proposed structures.", "known_errors": ["Against 9 binding energies of H, O and small molecules on Ru, Rh and Ir, derived from measurements, the mean absolute error was 0.33 eV (29% of the mean size) in rev-vdW-DF2, 0.49 (43%) in r²SCAN+rVV10, 0.33 (29%) in optB88-vdW and 0.29 (25%) in RPBE. In rev-vdW-DF2, all of them were too strong. RPBE's error is mostly that of NH₃ and two alkanes, which it binds too weakly or not at all. In rev-vdW-DF2, 7 differences between them of over 0.2 eV (0.61 on average) were 25% off, and 100% had the right sign. So rev-vdW-DF2 missed our pass mark (0.2 eV and 25%, with differences under 50% off and 85% right in sign). Trends between faces are barely tested. No measured case had a halogen, a precursor or a large ligand, or was on Mo or a compound.", "A random 75 early fragments were searched again, about three times as hard and from another seed. In rev-vdW-DF2 that found a state over 0.1 eV lower (3% of a mean formation energy) in 6 of them, by at most 0.8 eV. The larger ones among them had had about 50 to 65 starts on PET-MAD, where later ones have 112."], "first_starts_that_became_something_else_on_PET-MAD": {"cyclo[CCCHCHCH]* + H*": 1}, "formation_energy_eV": {"reaction": "5 CH4(g) → cyclo[CCHCHCHCH]* + 8 H2(g)", "rev-vdW-DF2": 4.13, "r²SCAN+rVV10": 4.7, "optB88-vdW": 4.19, "RPBE": 5.73, "range": "1.60 eV, 34% of their mean size (0.57 eV without RPBE)", "signs": "agree"}, "in_rev-vdW-DF2": {"bonded": "C to 3 Mo; C to 2 Mo; C to 1 Mo (×3)", "bonds_to_the_slab_Å": {"C1–Mo(s)": [2.35, 2.37, 2.4], "C2–Mo(s)": [2.4, 2.65], "C4–Mo(s)": [2.38], "C6–Mo(s)": [2.39], "C8–Mo(s)": [2.34]}, "own_bonds_Å": {"C1–C2": 1.46, "C2–H3": 1.1, "C2–C4": 1.44, "C4–H5": 1.09, "C4–C6": 1.42, "C6–H7": 1.09, "C1–C8": 1.47, "C6–C8": 1.43, "C8–H9": 1.09}, "bader_charge_e": -0.97, "bader_charges_e": {"C1": -0.47, "C2": -0.18, "H3": -0.01, "C4": -0.14, "H5": 0.06, "C6": -0.13, "H7": 0.06, "C8": -0.15, "H9": -0.01}, "work_function_eV": {"clean": 4.27, "with_it": 4.05}, "d_band_centre_of_the_bonded_atoms_when_clean_eV": -0.13, "largest_move_of_a_slab_atom_Å": 0.27, "wavenumbers_cm-1": "90 128 174 256 303 327 550 582 722 747 758 802 816 838 953 995 1028 1064 1093 1220 1269 1345 1372 2965 3002 3130 3148", "poses_and_their_eV_above_it_on_the_structures_mesh": [["C to 3 Mo; C to 2 Mo; C to 1 Mo (×3)", 0.0], ["C to 3 Mo; C to 1 Mo (×3); C to 2 Mo", 0.02], ["C to 3 Mo (×2); H to 1 Mo; C to 2 Mo (×2); C to 1 Mo", 0.21]], "structure_Å": "C1 0.00 0.00 1.35; C2 -1.23 -0.63 1.81; H3 -2.22 -0.16 1.86; C4 -0.96 -1.90 2.44; H5 -1.69 -2.55 2.90; C6 0.45 -2.05 2.47; H7 1.00 -2.87 2.94; C8 1.03 -0.95 1.78; H9 2.10 -0.73 1.74; Mo(s) -1.12 0.17 -0.71; Mo(s) -0.24 -2.08 0.18; Mo(s) 0.57 1.93 0.09"}, "run_times": ["a search for a fragment's poses with the learned potential PET-MAD (93 atoms): 669 s on 16 vCPUs (Intel Xeon).", "relaxations with a learned potential, and not DFT (93 atoms): 18 s on one shared H100.", "rev-vdW-DF2 relaxation of a slab, 6 runs (84 to 93 atoms): 71 to 398 s each on 16 vCPUs (AMD EPYC, Intel Xeon).", "rev-vdW-DF2 single point on a slab, with a search for lower electronic states, 3 runs (84 to 93 atoms): 55 to 929 s each on 16 vCPUs (AMD EPYC, Intel Xeon).", "r²SCAN+rVV10 single point on a slab, with a search for lower electronic states, 2 runs (84 to 93 atoms): 183 to 236 s each on 16 vCPUs (AMD EPYC).", "optB88-vdW single point on a slab, with a search for lower electronic states, 2 runs (84 to 93 atoms): 81 to 98 s each on 16 vCPUs (AMD EPYC, Intel Xeon).", "RPBE single point on a slab, with a search for lower electronic states, 2 runs (84 to 93 atoms): 69 to 168 s each on 16 vCPUs (AMD EPYC, Intel Xeon).", "rev-vdW-DF2 force constants of an adsorbate by finite differences in the DFT code, 2 runs (93 atoms): 750 to 833 s each on 16 vCPUs (AMD EPYC)."]}